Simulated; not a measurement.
{"formula": "ScIrIn5", "space_group": "P4/mmm", "property": "Mössbauer parameters", "of": {"nucleus": "193Ir"}, "method": {"name": "r²SCAN", "program": "dft", "known_error": "These runs use's own PAW data, which differ from the ground state's."}, "notes": ["Spin–orbit coupling is left out, which can move the gradients at and beside Ir and In. In our tests it moved some heavy elements' by next to nothing, and Bi's in Bi₂Se₃ by over half."], "structure": {"cell": {"a": 4.589, "c": 7.289}, "sites": [["Sc", "1a", 0, 0, 0], ["Ir", "1b", 0, 0, 0.5], ["In", "1c", 0.5, 0.5, 0], ["In", "4i", 0, 0.5, 0.2945]], "relaxed_in": "r²SCAN", "starting_structure": "a calculated one from the Alexandria database"}, "values": {"sites": {"Ir": {"isomer_shift_mm_per_s": -0.82, "quadrupole_splitting_mm_per_s": 0.91, "Vzz_1e21_V_per_m2": 5.88, "asymmetry": 0, "Vzz_axis": "along c"}}}, "ground_state": {"method": "r²SCAN", "program": "dft", "energy_above_hull_meV_per_atom": 0, "magnetic_order": "none"}, "notes_on_the_results": {"notes": ["The parameters are for atoms at rest. Velocities are for the γ ray of 73 keV. The splitting has the sign of eQVzz, for the ground level's tabulated quadrupole moment Q of +751 mb (Stone, IAEA, INDC(NDS)-0833, 2021).", "At Ir, a coarser mesh of k-points changes the quadrupole splitting by 0.06 mm/s.", "By Löwdin's projections in the DFT code, Ir's d orbitals hold 8.26 electrons, and dxy + dx²−y² − (dxz + dyz)/2 − dz² is −0.01, with z along the axis of Vzz. These counts move charge from anions to cations, so they compare only between sites with like neighbours, and to about 0.03 electron. A positive imbalance makes Vzz more positive, but uneven p orbitals, which aren't counted, often outweigh it.", "The isomer shift is against Ir metal, from the density at the nucleus by a straight line that is fitted to the measured shifts of 7 sites. So few sites make the known error itself unsure, and five of them are complex ions, which we calculated in salts of our own choice."]}, "run_times": {"this_property": ["r²SCAN single point with electric field gradients (7 atoms, 2,592 k-points): 51 s on 4 vCPUs (Intel Xeon).", "r²SCAN single point with electric field gradients on a coarser k-mesh as a check (7 atoms, 1,210 k-points): 18 s on 4 vCPUs (Intel Xeon).", "r²SCAN single point (7 atoms, 576 k-points): 20 s on 4 vCPUs (AMD EPYC).", "Together these used 5.9 vCPU-minutes."]}}